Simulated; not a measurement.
{"material": "amorphous SiO₂/largely crystalline HfO₂ with an oxide layer of U", "family": "dipole layers between amorphous silica and largely crystalline hafnia", "design": {"dopant": "U", "codopant": null, "share": 50}, "added_cations_1e14_per_cm2": {"U": 7.26}, "method": "Learned potentials made this structure. NEP89 quenched the two films, and PET-MAD relaxed them, and then, with every mass set to 25 u, melted the middle of the stack at 5000 K, held it at 3200 K for 4.5 ps, cooled it to 1400 K in 9 ps and then to 100 K, and relaxed it. r²SCAN at 500 eV (PAW, Γ point, dipole correction) then relaxed it for up to 12 steps, towards 0.12 eV/Å. Atoms tagged 0 stayed where the potentials put them, and those tagged 2 moved as one body. The undoped stacks' and crystalline oxides' values were calculated beforehand in the DFT code, with the same PAW files. A threshold shift is the vacuum step of a blank, which is the same stack with a layer of HfO₂, less this stack's.", "check_against_measurements": "This method missed its check: for six elements, differences between mean shifts were 0.32 V off, where 0.25 was allowed and predicting no change gives 0.44. That supports a large change's direction, and not its size. The other quantities are unchecked. No measured shift was compared for U.", "limits": "There is no silicon channel, gate metal or fixed charge, and the layer was put at the interface by hand. The potentials have no explicit long-range electrostatics. PET-MAD's energies favour large dipoles more than r²SCAN's do, so it probably exaggerates differences between layers. The slab's free faces can set its gap. The melt's height is fixed by an assumed volume for each oxide, which the added thickness mostly repeats.", "note": "This is one small glass. Its step scatters from glass to glass by 0.6 to 1.2 V, depending on the layer, so only the mean of many is a prediction. A state's shares are as the DFT code divides it among the atoms, and another division would give other shares.", "zero_of_the_shifts": "The blank only adds HfO₂ to HfO₂, which should shift nothing, yet its vacuum step lies 0.26 ± 0.05 V from that of the stack with no layer, for an unknown cause. So the zero of these shifts is unsure by about that much, and those from the blank were mostly more negative than the measured ones.", "threshold_shift_of_all_cells_V": {"mean": -0.264, "standard_error": 0.067, "cells": 119, "mean_from_the_stack_with_no_layer": -0.005}, "r2SCAN": {"vacuum_step_hafnia_less_silica_eV": -1.007, "slab_gap_eV": 0.94, "highest_filled_state_shares": {"O": 0.96, "Si": 0.0, "Hf": 0.04, "U": 0.0}, "lowest_empty_state_shares": {"O": 0.11, "Si": 0.0, "Hf": 0.0, "U": 0.88}, "threshold_shift_V": -0.585, "largest_force_left_eV_per_angstrom": 0.087, "dopants": {"U": {"effective_coordination_number": 4.22, "oxygen_bond_angstrom": 1.997, "share_of_its_oxygens_on_Si": 0.35, "share_of_its_oxygens_on_Hf": 0.51}}, "Si_O_Si_bridges": 40, "oxygens_on_one_Si": 16, "O_O_bonds": 0}, "structure_from_the_learned_potentials": {"cell_angstrom": [10.5, 10.5, 30.0], "elements": "O O O Si O Si O Si O O O Si Si O Si O Si O O Si O O O Si Si O O O Si Si O Si O Si O Si O Si O Si O O Si O Si O O O O Si O O O O O O O O O O Si O Si O Si O O O O O Si O O O O O Hf O Hf Hf Hf Hf O O O O Hf O O Hf O O Hf O O Hf O O Hf O O O Hf O O O O Hf O Hf Hf O O O Hf O Hf O Hf O Hf O O Hf O O O O O O O O O O Hf Hf O Hf O Hf O O Hf O O O O U O O O O O O O O U U O U O U O U O U O O O O O O O O O U", "tags": "00010110010111000001011011011100011010101001101101001010110000110101000111112111221121212222221222112111212122122211121211122221211211212212211211111111111111111111111111111111", "positions_angstrom": [[5.747, 2.725, 7.441], [1.735, 3.892, 5.472], [0.318, 4.396, 7.619], [6.447, 2.881, 8.906], [6.294, 5.914, 7.301], [5.738, 4.194, 11.397], [1.473, 4.073, 10.19], [0.259, 4.372, 5.992], [9.318, 0.576, 5.211], [7.34, 4.522, 11.432], [5.131, 6.697, 5.205], [1.523, 0.888, 12.668], [0.556, 4.954, 9.145], [8.274, 1.806, 11.943], [8.843, 1.992, 5.871], [10.344, 5.91, 5.588], [7.461, 5.685, 8.403], [9.013, 8.357, 5.851], [1.593, 8.544, 7.575], [6.209, 9.4, 11.195], [6.5, 4.325, 5.25], [5.575, 9.204, 9.69], [1.479, 10.266, 11.528], [5.953, 2.95, 5.852], [1.617, 7.874, 9.06], [10.499, 8.583, 12.888], [3.918, 0.04, 8.438], [9.649, 5.136, 9.94], [1.092, 8.682, 11.721], [4.269, 8.976, 8.794], [9.634, 3.344, 5.381], [9.035, 6.769, 6.053], [1.346, 0.962, 8.243], [1.482, 3.781, 11.804], [1.777, 8.428, 16.152], [6.416, 5.857, 5.672], [3.074, 8.304, 9.655], [2.049, 9.017, 6.092], [7.168, 1.567, 9.481], [10.226, 0.905, 8.274], [9.011, 6.465, 12.074], [4.352, 7.884, 7.544], [3.193, 3.701, 6.2], [1.414, 6.295, 8.871], [8.396, 5.637, 10.863], [0.735, 9.336, 5.235], [7.738, 9.905, 10.87], [10.432, 3.716, 12.297], [9.304, 1.963, 7.44], [8.232, 0.936, 10.569], [8.743, 6.346, 7.625], [9.842, 10.011, 7.547], [7.697, 5.569, 20.092], [4.4, 3.028, 5.287], [7.74, 3.416, 18.663], [3.531, 5.275, 6.681], [5.381, 3.371, 10.046], [0.89, 3.436, 15.083], [7.236, 1.981, 5.536], [2.794, 10.474, 6.2], [9.833, 9.723, 5.947], [7.792, 6.409, 5.097], [4.042, 2.778, 17.525], [4.725, 5.52, 11.364], [3.943, 6.858, 6.308], [9.685, 0.944, 9.806], [7.516, 4.09, 8.72], [0.56, 8.313, 10.204], [2.828, 7.73, 5.494], [3.059, 2.506, 7.323], [2.815, 0.906, 7.552], [9.308, 7.878, 15.892], [3.837, 7.77, 18.84], [7.592, 8.158, 13.765], [1.533, 5.404, 20.079], [1.05, 7.791, 18.874], [0.471, 5.584, 24.472], [0.394, 2.447, 18.732], [5.254, 10.26, 18.015], [0.278, 1.717, 20.532], [2.222, 8.248, 23.368], [7.469, 5.584, 24.472], [0.446, 6.358, 14.739], [3.982, 5.178, 14.754], [7.471, 6.837, 22.889], [7.917, 0.048, 14.378], [9.22, 8.248, 23.371], [4.677, 5.65, 20.012], [7.468, 4.113, 23.085], [5.717, 2.997, 23.374], [0.469, 9.363, 23.085], [9.218, 4.436, 24.9], [7.471, 0.332, 24.478], [7.468, 1.586, 22.897], [6.64, 9.17, 18.952], [0.47, 0.331, 24.479], [5.724, 9.685, 24.9], [2.22, 4.434, 24.902], [4.037, 1.809, 20.722], [5.646, 8.184, 21.254], [7.472, 9.365, 23.081], [9.392, 8.192, 21.06], [7.517, 3.695, 20.637], [5.781, 7.966, 11.842], [5.715, 1.629, 24.851], [2.82, 2.136, 16.685], [2.218, 6.877, 24.84], [0.598, 6.942, 20.782], [5.72, 6.88, 24.842], [3.968, 5.584, 24.47], [2.514, 9.238, 19.585], [3.966, 4.111, 23.082], [9.218, 9.683, 24.903], [9.221, 1.627, 24.851], [8.165, 5.502, 18.029], [9.289, 3.098, 21.225], [7.437, 2.542, 16.829], [2.217, 1.624, 24.853], [1.94, 5.051, 14.862], [5.717, 4.439, 24.896], [2.959, 5.802, 18.787], [3.499, 3.936, 18.47], [9.032, 7.4, 18.468], [2.218, 2.994, 23.377], [0.469, 6.836, 22.887], [3.97, 6.837, 22.887], [2.222, 9.682, 24.898], [6.313, 6.522, 17.947], [9.222, 6.878, 24.844], [6.6, 0.758, 16.917], [8.471, 4.368, 13.986], [0.47, 1.584, 22.895], [2.211, 2.438, 21.093], [7.319, 4.664, 16.331], [9.218, 2.996, 23.376], [0.69, 2.295, 16.792], [3.967, 1.585, 22.895], [5.722, 8.248, 23.368], [0.904, 10.373, 19.956], [3.972, 0.332, 24.478], [3.974, 9.364, 23.084], [4.038, 10.398, 20.303], [0.321, 7.065, 16.985], [0.47, 4.111, 23.085], [2.362, 7.701, 12.085], [4.714, 1.733, 18.641], [8.974, 0.566, 20.361], [9.114, 9.364, 19.36], [7.417, 6.453, 9.817], [6.171, 5.99, 13.745], [5.722, 2.894, 21.173], [2.328, 0.174, 13.88], [9.97, 5.278, 17.337], [5.688, 10.456, 12.336], [5.398, 3.501, 12.821], [4.017, 8.107, 14.095], [2.706, 10.116, 15.82], [9.178, 7.29, 13.986], [4.822, 9.581, 16.168], [5.926, 4.361, 14.692], [6.992, 2.459, 14.749], [9.265, 2.71, 13.668], [2.078, 5.799, 16.9], [6.155, 0.311, 14.428], [2.101, 2.281, 12.085], [5.869, 7.201, 19.693], [9.25, 2.314, 16.113], [2.203, 4.86, 12.795], [0.903, 0.443, 16.206], [4.54, 1.1, 14.61], [2.106, 8.081, 21.243], [5.267, 3.199, 16.547], [3.105, 10.195, 17.883], [0.029, 1.213, 13.347], [9.226, 10.191, 17.76], [4.228, 6.904, 12.744]]}, "structure_after_r2SCAN": {"cell_angstrom": [10.5, 10.5, 30.0], "elements": "O O O Si O Si O Si O O O Si Si O Si O Si O O Si O O O Si Si O O O Si Si O Si O Si O Si O Si O Si O O Si O Si O O O O Si O O O O O O O O O O Si O Si O Si O O O O O Si O O O O O Hf O Hf Hf Hf Hf O O O O Hf O O Hf O O Hf O O Hf O O Hf O O O Hf O O O O Hf O Hf Hf O O O Hf O Hf O Hf O Hf O O Hf O O O O O O O O O O Hf Hf O Hf O Hf O O Hf O O O O U O O O O O O O O U U O U O U O U O U O O O O O O O O O U", "tags": "00010110010111000001011011011100011010101001101101001010110000110101000111112111221121212222221222112111212122122211121211122221211211212212211211111111111111111111111111111111", "positions_angstrom": [[5.747, 2.725, 7.441], [1.735, 3.892, 5.472], [0.318, 4.396, 7.619], [6.471, 2.858, 8.882], [6.294, 5.914, 7.301], [5.765, 4.154, 11.355], [1.443, 4.031, 10.127], [0.259, 4.372, 5.992], [9.318, 0.576, 5.211], [7.356, 4.51, 11.394], [5.131, 6.697, 5.205], [1.621, 0.889, 12.578], [0.55, 4.967, 9.126], [8.256, 1.738, 11.87], [8.843, 1.992, 5.871], [10.344, 5.91, 5.588], [7.461, 5.685, 8.403], [9.013, 8.357, 5.851], [1.593, 8.544, 7.575], [6.272, 9.324, 11.134], [6.5, 4.325, 5.25], [5.59, 9.181, 9.66], [1.565, 10.243, 11.461], [5.953, 2.95, 5.852], [1.639, 7.861, 9.045], [10.519, 8.588, 12.833], [3.918, 0.04, 8.438], [9.669, 5.206, 9.972], [1.156, 8.679, 11.687], [4.27, 8.978, 8.776], [9.634, 3.344, 5.381], [9.035, 6.769, 6.053], [1.346, 0.962, 8.243], [1.482, 3.76, 11.734], [1.876, 8.309, 15.907], [6.416, 5.857, 5.672], [3.09, 8.294, 9.655], [2.049, 9.017, 6.092], [7.185, 1.518, 9.414], [10.226, 0.905, 8.274], [8.855, 6.562, 12.082], [4.352, 7.884, 7.544], [3.193, 3.701, 6.2], [1.444, 6.284, 8.862], [8.375, 5.663, 10.848], [0.735, 9.336, 5.235], [7.799, 9.818, 10.772], [10.443, 3.655, 12.279], [9.304, 1.963, 7.44], [8.235, 0.867, 10.492], [8.743, 6.346, 7.625], [9.842, 10.011, 7.547], [7.757, 5.451, 19.936], [4.4, 3.028, 5.287], [7.845, 3.3, 18.526], [3.531, 5.275, 6.681], [5.406, 3.308, 10.032], [1.066, 3.366, 15.043], [7.236, 1.981, 5.536], [2.794, 10.474, 6.2], [9.833, 9.723, 5.947], [7.792, 6.409, 5.097], [4.047, 2.589, 17.318], [4.756, 5.467, 11.343], [3.943, 6.858, 6.308], [9.712, 0.929, 9.807], [7.516, 4.09, 8.72], [0.587, 8.279, 10.202], [2.828, 7.73, 5.494], [3.059, 2.506, 7.323], [2.815, 0.906, 7.552], [9.406, 8.074, 15.72], [3.913, 7.568, 18.712], [7.437, 8.335, 13.911], [1.55, 5.218, 19.881], [1.134, 7.637, 18.702], [0.54, 5.35, 24.295], [0.498, 2.237, 18.547], [5.344, 10.125, 17.952], [0.364, 1.548, 20.376], [2.291, 8.014, 23.19], [7.539, 5.35, 24.295], [0.331, 6.306, 14.628], [4.006, 5.175, 14.567], [7.54, 6.603, 22.711], [8.217, 0.16, 14.285], [9.289, 8.014, 23.193], [4.732, 5.336, 19.616], [7.538, 3.879, 22.907], [5.786, 2.763, 23.197], [0.538, 9.129, 22.907], [9.288, 4.202, 24.722], [7.541, 0.098, 24.301], [7.537, 1.352, 22.719], [6.722, 9.009, 18.881], [0.539, 0.097, 24.301], [5.794, 9.451, 24.722], [2.289, 4.2, 24.724], [4.122, 1.615, 20.6], [5.624, 7.916, 21.075], [7.542, 9.131, 22.904], [9.462, 7.983, 20.884], [7.587, 3.564, 20.516], [5.83, 7.877, 11.775], [5.784, 1.395, 24.673], [2.962, 1.77, 16.429], [2.287, 6.643, 24.662], [0.657, 6.751, 20.633], [5.789, 6.646, 24.665], [4.038, 5.35, 24.293], [2.584, 9.064, 19.458], [4.036, 3.877, 22.905], [9.287, 9.449, 24.725], [9.291, 1.393, 24.673], [8.25, 5.377, 17.89], [9.362, 2.932, 21.035], [7.544, 2.416, 16.721], [2.286, 1.39, 24.676], [1.91, 5.058, 14.742], [5.786, 4.205, 24.719], [2.953, 5.632, 18.578], [3.24, 3.764, 18.01], [9.098, 7.325, 18.221], [2.287, 2.76, 23.2], [0.539, 6.602, 22.71], [4.039, 6.603, 22.709], [2.292, 9.448, 24.72], [6.462, 6.44, 17.746], [9.292, 6.644, 24.667], [6.7, 0.66, 16.877], [8.436, 4.211, 13.871], [0.539, 1.35, 22.718], [2.294, 2.251, 20.916], [7.382, 4.542, 16.201], [9.287, 2.762, 23.198], [0.801, 2.086, 16.622], [4.036, 1.351, 22.718], [5.792, 8.014, 23.19], [0.973, 10.197, 19.807], [4.041, 0.098, 24.3], [4.044, 9.13, 22.906], [4.161, 10.219, 20.096], [0.36, 7.037, 16.82], [0.539, 3.877, 22.908], [2.41, 7.715, 12.131], [4.704, 1.646, 18.5], [9.049, 0.417, 20.247], [9.146, 9.226, 19.243], [7.393, 6.467, 9.805], [6.276, 5.947, 13.77], [5.811, 2.692, 20.987], [2.469, 0.228, 13.774], [10.018, 5.239, 17.101], [5.829, 10.354, 12.309], [5.461, 3.421, 12.768], [4.172, 8.144, 14.006], [2.85, 9.978, 15.662], [9.126, 7.431, 13.922], [5.019, 9.368, 16.148], [5.962, 4.264, 14.617], [6.991, 2.315, 14.674], [9.246, 2.562, 13.567], [2.104, 5.818, 16.69], [6.397, 0.019, 14.409], [2.161, 2.288, 11.984], [5.898, 6.989, 19.505], [9.351, 2.222, 15.956], [2.187, 4.88, 12.678], [1.001, 0.23, 16.036], [4.737, 0.757, 14.565], [2.183, 7.871, 21.069], [5.302, 3.104, 16.415], [3.185, 9.982, 17.729], [0.126, 1.167, 13.248], [9.28, 10.136, 17.686], [4.284, 6.866, 12.713]]}, "run_times": ["melt and quench of 2 cells with the learned potential PET-MAD, 64 runs (176 atoms): 2,322 to 5,152 s each on 4 vCPUs (AMD EPYC, Intel Xeon).", "r²SCAN relaxation, 127 runs (176 atoms): 468 to 9,899 s each on 16 vCPUs (AMD EPYC, Intel Xeon).", "HSE06 single point, 4 runs (176 atoms): 691 to 1,403 s each on 16 vCPUs (AMD EPYC, Intel Xeon)."]}